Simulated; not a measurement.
{"formula": "YInGa2S6", "space_group": "C2/c", "property": "spin–orbit splittings at the band edges", "method": {"name": "r²SCAN with spin–orbit coupling", "program": "dft", "known_error": "In our tests on 11 semiconductors with no atom heavier than tellurium, r²SCAN's split-off energies were typically 5% under the measured ones (in Carrier and Wei, arXiv:cond-mat/0403409), while its gaps are usually too narrow, and its spin splittings have had only one test against measurement (Sakano et al., arXiv:1205.3005)."}, "notes": ["The bands, and so the gap, were made self-consistent with spin–orbit coupling, with no atom moved.", "The crystal has an inversion, which with time reversal keeps every level twofold, so no band's spins are split.", "Coordinates of k are in the reciprocal axes of the conventional cell.", "The remaining notes are on the crystal's structure and ground state.", "The gap in r²SCAN is typically 20 to 30% too narrow, by our tests."], "structure": {"cell": {"a": 12.234, "b": 11.621, "c": 6.551, "beta": 101.7}, "sites": [["Y", "4e", 0, 0.0978, 0.25], ["In", "4e", 0, 0.7166, 0.25], ["Ga", "8f", 0.1886, 0.4145, 0.2881], ["S", "8f", 0.1185, 0.0926, 0.6478], ["S", "8f", 0.1269, 0.2552, 0.1042], ["S", "8f", 0.1387, 0.4206, 0.608]], "relaxed_in": "r²SCAN", "starting_structure": "a calculated one from the Alexandria database"}, "values": {"r²SCAN_gap_without_the_coupling_eV": 1.79, "r²SCAN_gap_with_the_coupling_eV": 1.79, "valence_top_at": "zone-boundary point k = (1, 0, 0)", "conduction_bottom_at": "Γ", "valence_spin_splitting_meV": 0, "valence_spin_splitting_coefficient_α_eV_Å": 0, "conduction_spin_splitting_meV": 0, "conduction_spin_splitting_coefficient_α_eV_Å": 0}, "ground_state": {"method": "r²SCAN", "program": "dft", "energy_above_hull_meV_per_atom": 51, "magnetic_order": "none"}, "notes_on_the_results": {"notes": ["Without the coupling, the valence edge at the zone-boundary point k = (1, 0, 0) has three levels within 300 meV. With it, the second pair of levels there lies 205 meV lower than the first, and the third 300 meV lower. The closest fit to one threefold level has a split-off energy of 18 meV. That doesn't count as a value, since unrelated levels can fit so small an energy by chance.", "Without the coupling, the conduction edge isn't a threefold level that lies clear of the other bands, so it gets no split-off energy."]}, "run_times": {"this_property": ["r²SCAN+SOC single point with band energies (20 atoms, 24 k-points, with a search for the band edges over many further k-points): 19 s on 16 vCPUs (AMD EPYC)."]}}